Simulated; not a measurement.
{"material": "Cmcm Pd₃Te₂(010) on Fm-3m TiC(100)", "family": "joints between two conductors", "design": {"substrate": "TiC", "film": "Pd3Te2", "fit": 1}, "method": "One abrupt interface between two stoichiometric slabs in vacuum, at 0 K, with the film strained to the substrate. Indices are on the axes of each space group's standard setting. Each crystal was relaxed beforehand in r²SCAN+rVV10 in VASP. The learned potential PET-MAD ranked its faces and endings, and with D3 chose the arrangement, and but for magnetic metals and some other magnets set the film's thinning and inner displacements and each slab's far face, which DFT holds as they are. r²SCAN+rVV10 in our DFT code (PAW, 480 eV, dipole correction) relaxed up to 6 Å on each side of the interface, and the same atoms of each slab alone, for up to three pairs of endings. The values are those of the pair with the highest work of separation less the cost of its two cuts, which is the potential's less what the bare slabs gain in DFT.", "check_against_measurements": {"summary": "The works were compared with published values for 30 pairs. The 6 pairs of solid elements, whose values rest on estimated surface energies, were 0.27 J/m² off (root mean square), but the 24 of a metal on a carbide, nitride or boride, mostly measured as liquid drops and then raised by 28% (the median by which the solid metals' calculated surface energies exceed their liquids' measured surface tensions), were 1.3 J/m² too high on average, and their differences hardly beat predicting none (1.15 against 1.26 J/m²). The work functions of 41 faces, nearly all of elements, were 0.31 eV off, and 0.11 eV too low on average. Works between other compounds, and the distance, are unchecked. About a fifth of the library was added after this comparison: most of its magnets, ordered alloys and semimetals, every crystal of over 24 atoms, and those with Pr, Nd or a noble gas.", "properties": {"work of separation": {"bar": "missed, with an error in a change of 1.18 J/m², against a bar of 0.45 and 1.44 for predicting no change", "least_change_taken_as_resolved": "1.45 J/m²"}, "contact potential": {"bar": "missed, with an error in a change of 0.41 eV, against a bar of 0.30 and 0.82 for predicting no change", "least_change_taken_as_resolved": "0.45 eV"}}}, "warnings": ["Nothing tests how far the two crystals would react in time, or whether this interface could be grown. Other faces, endings or oxygen contents can give very different values."], "caution": "Some of these results are doubtful; see the notes after them.", "substrate": {"formula": "TiC", "space_group": "Fm-3m", "lattice_lengths_A": [4.326, 4.326, 4.326], "face": "(100)", "cells_in_the_ending": 1, "outer_planes_before_relaxing": "TiC, TiC at 2.2 Å", "on_the_relaxed_bare_face": "each element's outermost atom lies at a depth of 0.0 Å for C and 0.1 Å for Ti", "bare_work_function_eV": 4.67}, "film": {"formula": "Pd3Te2", "space_group": "Cmcm", "lattice_lengths_A": [3.875, 12.691, 7.969], "face": "(010)", "cells_in_the_ending": 1, "outer_planes_before_relaxing": "Pd₂, Te₂ at 1.1 Å, Pd₂ at 2.2 Å", "on_the_relaxed_bare_face": "each element's outermost atom lies at a depth of 0.0 Å for Pd and 0.6 Å for Te", "note": "The lattice lengths are the unstrained crystal's, and the bare levels the strained film's.", "bare_work_function_eV": 4.75}, "fit": "4 cells of Pd₃Te₂(010) on 13 of TiC(100), with [201] along [015], in 121.6 Å² and 236 atoms; the film is strained by +0.6% and −2.1% in the plane and +0.9% along its normal", "values": {"work_of_separation_J_per_m2": 1.87, "shortest_distance_across_A": 2.04, "contact_potential_eV": 0.08}, "standard_errors": {}, "definitions": {"work_of_separation_J_per_m2": "The energy to part the interface into two relaxed slabs, with the film still strained.", "shortest_distance_across_A": "The shortest distance between an atom of the substrate and one of the film.", "contact_potential_eV": "The film's work function less the substrate's, on the bare faces that join."}, "search": ["the learned potential PET-MAD, with D3's dispersion, relaxed 30 placings of 3 pairs of endings, and has a work of separation of 2.01 J/m² for this one", "TiC ends, before relaxing and in one cell of its face, in TiC, TiC at 2.2 Å", "Pd₃Te₂ ends, before relaxing and in one cell of its face, in Pd₂, Te₂ at 1.1 Å, Pd₂ at 2.2 Å"], "other_endings": ["in the same DFT with Pd₃Te₂ ending in Pd, Te₂ at 0.4 Å, Pd at 0.8 Å, Pd₂ at 2.5 Å, which ranks 0.54 J/m² behind: contact potential +0.12 eV and work of separation 1.12 J/m², with a bare work function of 4.79 eV for Pd₃Te₂ and Pd–C nearest across (its joined cell's furthest atom, of Pd, moved 0.72 Å; less sure, for a rearranged bare slab)", "in the same DFT with Pd₃Te₂ ending in Te, Pd₂ at 1.2 Å, Pd at 2.9 Å (the cut goes through a plane of Te₂, and leaves it partly filled, with Te), which ranks 0.80 J/m² behind: contact potential +0.28 eV and work of separation 1.13 J/m², with a bare work function of 4.95 eV for Pd₃Te₂ and Pd–C nearest across (its joined cell's furthest atom, of Pd, moved 1.63 Å; less sure, for a rearranged joined cell)"], "bonding": "shortest distance across 2.04 Å (Pd–C, the film's atom first); contacts within 1.17 times their covalent radii and 0.7 Å of both atoms' shortest: Pd–C 7.4 per nm² at 2.04–2.37 Å, Pd–Ti 2.5 per nm² at 2.52–2.75 Å, Te–Ti 0.8 per nm² at 3.29 Å", "structure": {"cell_A": [[-9.177, -6.118, 0.0], [6.118, -9.177, 0.0], [0.0, 0.0, 38.4]], "symbols": "Ti C Ti C Ti C Ti C Ti C Ti C Ti C Ti C Ti C Ti C Ti C Ti C Ti C Ti C Ti C Ti C Ti C Ti C Ti C Ti C Ti C Ti C Ti C Ti C Ti C Ti C Ti C Ti C Ti C Ti C Ti C Ti C Ti C Ti C Ti C Ti C Ti C Ti C Ti C Ti C Ti C Ti C Ti C Ti C Ti C Ti C Ti C Ti C Ti C Ti C Ti C Ti C Ti C Ti C Ti C Ti C Ti C Ti C Ti C Ti C Ti C Ti C Ti C Ti C Ti C Ti C Ti C Ti C Ti C Ti C Ti C Ti C Ti C Ti C Ti C Ti C Ti C Ti C Pd Te Te Pd Pd Pd Te Te Pd Pd Pd Te Te Pd Pd Pd Te Te Pd Pd Pd Te Te Pd Pd Pd Te Te Pd Pd Pd Te Te Pd Pd Pd Te Te Pd Pd Pd Te Te Pd Pd Pd Te Te Pd Pd Pd Te Te Pd Pd Pd Te Te Pd Pd Pd Te Te Pd Pd Pd Te Te Pd Pd Pd Te Te Pd Pd Pd Te Te Pd Pd", "substrate_atoms": 156, "positions_from_the_learned_potential_A": [[-4.59, -7.65, 7.26], [-6.12, -9.18, 7.16], [-6.12, -9.17, 9.35], [-4.59, -7.65, 9.34], [-4.59, -7.64, 11.5], [-6.12, -9.18, 11.49], [-6.11, -9.17, 13.66], [-4.59, -7.65, 13.67], [-4.6, -7.64, 15.84], [-6.13, -9.18, 15.85], [-6.16, -9.18, 17.93], [-4.59, -7.64, 18.0], [-4.59, -4.59, 7.26], [-6.12, -6.12, 7.16], [-6.12, -6.12, 9.35], [-4.59, -4.59, 9.34], [-4.59, -4.59, 11.5], [-6.12, -6.12, 11.49], [-6.12, -6.12, 13.67], [-4.59, -4.59, 13.67], [-4.59, -4.58, 15.82], [-6.12, -6.11, 15.86], [-6.15, -6.08, 17.97], [-4.58, -4.57, 18.01], [-1.53, -10.71, 7.26], [-3.06, -12.24, 7.16], [-3.06, -12.23, 9.35], [-1.53, -10.71, 9.34], [-1.53, -10.7, 11.5], [-3.06, -12.24, 11.49], [-3.06, -12.23, 13.66], [-1.53, -10.71, 13.66], [-1.55, -10.72, 15.81], [-3.06, -12.24, 15.84], [-3.05, -12.3, 17.97], [-1.53, -10.71, 17.93], [-1.53, -7.65, 7.26], [-3.06, -9.18, 7.16], [-3.06, -9.17, 9.35], [-1.53, -7.65, 9.34], [-1.53, -7.64, 11.5], [-3.06, -9.18, 11.49], [-3.07, -9.18, 13.66], [-1.54, -7.65, 13.66], [-1.55, -7.64, 15.79], [-3.07, -9.17, 15.84], [-3.07, -9.15, 17.93], [-1.53, -7.63, 17.95], [-1.53, -4.59, 7.26], [-3.06, -6.12, 7.16], [-3.06, -6.12, 9.35], [-1.53, -4.59, 9.34], [-1.53, -4.59, 11.5], [-3.06, -6.12, 11.49], [-3.07, -6.12, 13.66], [-1.53, -4.59, 13.65], [-1.54, -4.59, 15.77], [-3.07, -6.11, 15.84], [-3.04, -6.08, 17.94], [-1.52, -4.58, 17.92], [-1.53, -1.53, 7.26], [-3.06, -3.06, 7.16], [-3.06, -3.06, 9.35], [-1.53, -1.53, 9.34], [-1.53, -1.53, 11.5], [-3.06, -3.06, 11.49], [-3.07, -3.06, 13.65], [-1.53, -1.53, 13.65], [-1.52, -1.53, 15.76], [-3.07, -3.06, 15.81], [-3.02, -3.03, 17.87], [-1.53, -1.54, 17.91], [1.53, -10.71, 7.26], [-0.0, -12.24, 7.16], [-0.0, -12.23, 9.35], [1.53, -10.71, 9.34], [1.53, -10.7, 11.5], [-0.0, -12.24, 11.49], [-0.0, -12.24, 13.66], [1.53, -10.71, 13.66], [1.53, -10.7, 15.78], [0.01, -12.24, 15.85], [0.01, -12.24, 17.93], [1.54, -10.67, 18.02], [1.53, -7.65, 7.26], [-0.0, -9.18, 7.16], [-0.0, -9.17, 9.35], [1.53, -7.65, 9.34], [1.53, -7.64, 11.5], [-0.0, -9.18, 11.49], [-0.01, -9.18, 13.64], [1.53, -7.65, 13.66], [1.54, -7.66, 15.77], [-0.0, -9.18, 15.79], [-0.02, -9.17, 17.8], [1.55, -7.7, 18.0], [1.53, -4.59, 7.26], [-0.0, -6.12, 7.16], [-0.0, -6.12, 9.35], [1.53, -4.59, 9.34], [1.53, -4.59, 11.5], [-0.0, -6.12, 11.49], [-0.0, -6.12, 13.64], [1.53, -4.59, 13.66], [1.54, -4.59, 15.8], [0.0, -6.13, 15.8], [-0.01, -6.1, 17.82], [1.51, -4.6, 17.95], [-7.65, -7.65, 7.26], [-0.0, -3.06, 7.16], [-0.0, -3.06, 9.35], [-7.65, -7.65, 9.34], [-7.65, -7.64, 11.5], [-0.0, -3.06, 11.49], [0.01, -3.06, 13.65], [-7.64, -7.65, 13.67], [-7.64, -7.64, 15.82], [0.0, -3.06, 15.81], [-0.05, -3.07, 17.87], [-7.67, -7.65, 18.0], [-1.53, -13.76, 7.26], [6.12, -9.18, 7.16], [-3.06, -15.29, 9.35], [-1.53, -13.77, 9.34], [-1.53, -13.76, 11.5], [-0.0, -0.0, 11.49], [-9.17, -6.11, 13.65], [-1.52, -13.77, 13.66], [-1.53, -13.76, 15.81], [-9.17, -6.12, 15.82], [6.1, -9.17, 17.89], [-1.53, -13.76, 17.98], [4.59, -7.65, 7.26], [3.06, -9.18, 7.16], [3.06, -9.17, 9.35], [4.59, -7.65, 9.34], [4.59, -7.64, 11.5], [3.06, -9.18, 11.49], [3.06, -9.18, 13.64], [4.59, -7.65, 13.65], [4.61, -7.64, 15.78], [3.07, -9.18, 15.78], [3.13, -9.19, 17.82], [4.6, -7.67, 17.95], [-4.59, -10.71, 7.26], [3.06, -6.12, 7.16], [3.06, -6.12, 9.35], [-4.59, -10.71, 9.34], [-4.59, -10.7, 11.5], [3.06, -6.12, 11.49], [3.06, -6.11, 13.65], [-4.59, -10.71, 13.67], [-4.59, -10.71, 15.83], [3.06, -6.14, 15.83], [3.07, -6.19, 17.9], [-4.6, -10.72, 17.95], [-1.12, -1.1, 31.24], [-3.4, -2.63, 31.04], [0.4, -3.39, 31.04], [1.18, -9.51, 30.47], [0.31, -1.39, 28.93], [3.57, -9.99, 28.93], [1.18, -9.51, 27.83], [5.38, -8.37, 27.7], [-0.6, -11.16, 26.62], [2.19, -11.7, 26.62], [-1.51, -2.96, 25.0], [3.14, -9.84, 24.42], [0.76, -1.46, 24.57], [1.56, -7.52, 24.12], [-8.63, -5.88, 22.49], [4.01, -8.02, 22.51], [1.5, -7.24, 21.44], [-1.25, -1.03, 20.99], [-1.01, -7.52, 19.96], [1.46, -9.28, 19.86], [-3.41, -12.57, 31.24], [3.48, -7.98, 31.04], [-8.01, -5.69, 31.04], [1.94, -5.69, 30.47], [-1.99, -12.86, 28.93], [-4.84, -12.29, 28.93], [1.94, -5.69, 27.83], [-3.03, -10.66, 27.7], [0.17, -7.33, 26.62], [2.96, -7.87, 26.62], [5.42, -8.31, 25.03], [3.85, -6.1, 24.63], [-1.46, -12.92, 24.63], [2.36, -3.69, 24.15], [-1.61, -11.14, 22.64], [-4.37, -10.64, 22.71], [-6.55, -9.51, 21.52], [-3.26, -12.64, 21.14], [1.46, -5.04, 19.99], [-4.59, -10.6, 19.97], [-2.65, -8.75, 31.24], [-4.93, -10.28, 31.04], [-1.13, -11.04, 31.04], [-6.47, -7.98, 30.47], [-1.22, -9.04, 28.93], [-4.08, -8.46, 28.93], [-6.47, -7.98, 27.83], [-2.26, -6.84, 27.7], [0.93, -3.51, 26.62], [-5.45, -10.17, 26.62], [-3.0, -10.6, 25.09], [-4.53, -8.28, 24.62], [-0.71, -9.1, 24.52], [-6.11, -6.02, 24.1], [-0.95, -7.01, 22.66], [-3.7, -6.27, 22.48], [-6.18, -5.83, 21.41], [-2.78, -8.78, 21.48], [-7.82, -7.58, 20.09], [-4.88, -7.72, 20.08], [-1.88, -4.92, 31.24], [-4.17, -6.45, 31.04], [-0.36, -7.22, 31.04], [-5.71, -4.16, 30.47], [-0.46, -5.21, 28.93], [-3.31, -4.64, 28.93], [-5.71, -4.16, 27.83], [-1.5, -3.02, 27.7], [-7.48, -5.8, 26.62], [-4.69, -6.34, 26.62], [-2.27, -6.72, 25.06], [-3.78, -4.45, 24.51], [0.04, -5.18, 24.47], [0.86, -11.32, 24.06], [-0.02, -3.07, 22.39], [-2.85, -2.86, 22.44], [0.81, -11.36, 21.3], [-1.77, -4.99, 21.01], [-1.47, -10.58, 19.96], [-4.34, -4.46, 20.1]], "relaxed_positions_A": [[-4.59, -7.65, 7.26], [-6.12, -9.18, 7.16], [-6.12, -9.17, 9.35], [-4.59, -7.65, 9.34], [-4.59, -7.64, 11.5], [-6.12, -9.18, 11.49], [-6.12, -9.17, 13.66], [-4.59, -7.64, 13.68], [-4.6, -7.64, 15.83], [-6.12, -9.17, 15.85], [-6.15, -9.18, 17.93], [-4.59, -7.64, 18.01], [-4.59, -4.59, 7.26], [-6.12, -6.12, 7.16], [-6.12, -6.12, 9.35], [-4.59, -4.59, 9.34], [-4.59, -4.59, 11.5], [-6.12, -6.12, 11.49], [-6.12, -6.12, 13.66], [-4.59, -4.59, 13.67], [-4.59, -4.58, 15.82], [-6.12, -6.11, 15.86], [-6.14, -6.09, 17.96], [-4.59, -4.57, 18.02], [-1.53, -10.71, 7.26], [-3.06, -12.24, 7.16], [-3.06, -12.23, 9.35], [-1.53, -10.71, 9.34], [-1.53, -10.7, 11.5], [-3.06, -12.24, 11.49], [-3.06, -12.23, 13.66], [-1.53, -10.71, 13.66], [-1.54, -10.71, 15.8], [-3.06, -12.24, 15.83], [-3.05, -12.27, 17.95], [-1.53, -10.72, 17.94], [-1.53, -7.65, 7.26], [-3.06, -9.18, 7.16], [-3.06, -9.17, 9.35], [-1.53, -7.65, 9.34], [-1.53, -7.64, 11.5], [-3.06, -9.18, 11.49], [-3.07, -9.17, 13.66], [-1.54, -7.64, 13.66], [-1.54, -7.64, 15.78], [-3.07, -9.17, 15.84], [-3.07, -9.16, 17.93], [-1.54, -7.63, 17.95], [-1.53, -4.59, 7.26], [-3.06, -6.12, 7.16], [-3.06, -6.12, 9.35], [-1.53, -4.59, 9.34], [-1.53, -4.59, 11.5], [-3.06, -6.12, 11.49], [-3.07, -6.12, 13.66], [-1.53, -4.59, 13.66], [-1.54, -4.58, 15.77], [-3.07, -6.11, 15.85], [-3.04, -6.09, 17.95], [-1.52, -4.56, 17.96], [-1.53, -1.53, 7.26], [-3.06, -3.06, 7.16], [-3.06, -3.06, 9.35], [-1.53, -1.53, 9.34], [-1.53, -1.53, 11.5], [-3.06, -3.06, 11.49], [-3.06, -3.06, 13.64], [-1.53, -1.53, 13.66], [-1.52, -1.53, 15.76], [-3.06, -3.05, 15.83], [-3.03, -3.03, 17.9], [-1.53, -1.54, 17.96], [1.53, -10.71, 7.26], [-0.0, -12.24, 7.16], [-0.0, -12.23, 9.35], [1.53, -10.71, 9.34], [1.53, -10.7, 11.5], [-0.0, -12.24, 11.49], [-0.0, -12.24, 13.65], [1.53, -10.7, 13.67], [1.53, -10.7, 15.78], [0.01, -12.23, 15.85], [0.0, -12.23, 17.94], [1.55, -10.66, 18.05], [1.53, -7.65, 7.26], [-0.0, -9.18, 7.16], [-0.0, -9.17, 9.35], [1.53, -7.65, 9.34], [1.53, -7.64, 11.5], [-0.0, -9.18, 11.49], [-0.01, -9.18, 13.64], [1.53, -7.65, 13.66], [1.53, -7.65, 15.76], [-0.0, -9.17, 15.79], [-0.03, -9.17, 17.82], [1.54, -7.7, 18.05], [1.53, -4.59, 7.26], [-0.0, -6.12, 7.16], [-0.0, -6.12, 9.35], [1.53, -4.59, 9.34], [1.53, -4.59, 11.5], [-0.0, -6.12, 11.49], [-0.0, -6.11, 13.64], [1.53, -4.59, 13.66], [1.53, -4.59, 15.79], [0.0, -6.12, 15.81], [-0.01, -6.09, 17.85], [1.51, -4.6, 17.95], [-7.65, -7.65, 7.26], [-0.0, -3.06, 7.16], [-0.0, -3.06, 9.35], [-7.65, -7.65, 9.34], [-7.65, -7.64, 11.5], [-0.0, -3.06, 11.49], [0.01, -3.06, 13.65], [-7.64, -7.64, 13.67], [-7.65, -7.64, 15.81], [0.0, -3.05, 15.82], [-0.03, -3.06, 17.89], [-7.67, -7.65, 18.0], [-1.53, -13.76, 7.26], [6.12, -9.18, 7.16], [-3.06, -15.29, 9.35], [-1.53, -13.77, 9.34], [-1.53, -13.76, 11.5], [-0.0, -0.0, 11.49], [-9.17, -6.12, 13.65], [-1.52, -13.76, 13.67], [-1.53, -13.76, 15.8], [-9.17, -6.12, 15.83], [6.11, -9.16, 17.91], [-1.53, -13.76, 18.01], [4.59, -7.65, 7.26], [3.06, -9.18, 7.16], [3.06, -9.17, 9.35], [4.59, -7.65, 9.34], [4.59, -7.64, 11.5], [3.06, -9.18, 11.49], [3.06, -9.17, 13.64], [4.59, -7.64, 13.66], [4.6, -7.64, 15.77], [3.07, -9.18, 15.79], [3.13, -9.18, 17.84], [4.6, -7.66, 17.98], [-4.59, -10.71, 7.26], [3.06, -6.12, 7.16], [3.06, -6.12, 9.35], [-4.59, -10.71, 9.34], [-4.59, -10.7, 11.5], [3.06, -6.12, 11.49], [3.06, -6.11, 13.65], [-4.59, -10.7, 13.67], [-4.59, -10.71, 15.82], [3.06, -6.13, 15.83], [3.07, -6.16, 17.9], [-4.6, -10.72, 17.95], [-1.11, -1.11, 31.23], [-3.39, -2.64, 31.04], [0.41, -3.41, 31.03], [1.18, -9.53, 30.47], [0.31, -1.4, 28.93], [3.58, -10.01, 28.93], [1.18, -9.53, 27.83], [5.39, -8.38, 27.7], [-0.59, -11.17, 26.62], [2.2, -11.71, 26.62], [-1.5, -2.99, 24.96], [3.13, -9.89, 24.43], [0.77, -1.49, 24.52], [1.57, -7.56, 24.11], [-8.6, -5.78, 22.46], [3.98, -8.09, 22.5], [1.54, -7.23, 21.46], [-1.2, -1.09, 21.04], [-0.99, -7.54, 19.97], [1.47, -9.25, 19.85], [-3.41, -12.58, 31.23], [3.49, -8.0, 31.04], [-8.0, -5.7, 31.03], [1.95, -5.7, 30.47], [-1.98, -12.87, 28.93], [-4.84, -12.3, 28.93], [1.95, -5.7, 27.83], [-3.02, -10.68, 27.7], [0.17, -7.35, 26.62], [2.96, -7.89, 26.62], [5.39, -8.36, 25.02], [3.85, -6.1, 24.63], [-1.47, -12.99, 24.6], [2.35, -3.73, 24.15], [-1.6, -11.22, 22.6], [-4.37, -10.57, 22.72], [-6.59, -9.49, 21.57], [-3.39, -12.64, 21.2], [1.52, -5.03, 19.97], [-4.63, -10.6, 19.99], [-2.64, -8.76, 31.23], [-4.92, -10.29, 31.04], [-1.12, -11.05, 31.03], [-6.47, -8.0, 30.47], [-1.22, -9.05, 28.93], [-4.07, -8.48, 28.93], [-6.47, -8.0, 27.83], [-2.26, -6.85, 27.7], [0.94, -3.52, 26.62], [-5.45, -10.18, 26.62], [-2.97, -10.68, 25.09], [-4.53, -8.35, 24.65], [-0.71, -9.1, 24.59], [-6.08, -6.09, 24.11], [-0.94, -7.08, 22.65], [-3.7, -6.28, 22.46], [-6.15, -5.79, 21.44], [-2.79, -8.76, 21.52], [-7.82, -7.52, 20.11], [-4.89, -7.72, 20.11], [-1.88, -4.94, 31.23], [-4.16, -6.47, 31.04], [-0.36, -7.23, 31.03], [-5.7, -4.17, 30.47], [-0.45, -5.23, 28.93], [-3.31, -4.65, 28.93], [-5.7, -4.17, 27.83], [-1.49, -3.03, 27.7], [-7.48, -5.82, 26.62], [-4.68, -6.36, 26.62], [-2.29, -6.77, 25.04], [-3.79, -4.47, 24.51], [0.02, -5.23, 24.5], [0.83, -11.33, 24.04], [-0.05, -3.2, 22.36], [-2.89, -2.89, 22.38], [0.81, -11.34, 21.31], [-1.74, -5.04, 21.01], [-1.48, -10.49, 19.98], [-4.28, -4.39, 20.1]], "largest_force_eV_per_A": 0.056}, "notes_on_the_results": {"warnings": ["The joined cell has rearranged, moving an atom of Pd in Pd₃Te₂ by 2.6 Å, and another search could end elsewhere."]}, "run_times": ["structure search with the learned potential PET-MAD and D3 (236 atoms): 404 s on 16 vCPUs (AMD EPYC).", "r²SCAN+rVV10 relaxation of a slab in our DFT code, 8 runs (80 to 236 atoms): 99 to 1,604 s each on 16 vCPUs (AMD EPYC, Intel Xeon).", "r²SCAN+rVV10 single point of a slab in our DFT code, 3 runs (236 atoms): 560 to 998 s each on 60 vCPUs (AMD EPYC, Intel Xeon).", "r²SCAN+rVV10 single point of a slab in our DFT code, 4 runs (80 to 156 atoms): 156 to 231 s each on 16 vCPUs (AMD EPYC, Intel Xeon)."]}